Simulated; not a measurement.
{"formula": "Ti5VIr6", "space_group": "Immm", "property": "magnetic ground state among collinear orders", "method": {"name": "r²SCAN", "program": "dft", "known_error": "On metals of V to Ni other than oxides and halides in our tests, it told rightly whether a magnet has a net moment or is an antiferromagnet in 82 of 96, made strong magnets' net moments 14% too large on average, and gave moments to 13 of 22 that have no magnetic order. Its competing phases and elements may have used any of our builds. Put on one zero, their energies agreed within 0.13 meV per atom in nine of ten, but about one magnetic run in fifty ended in another state."}, "notes": ["The moments are spins alone, and a site's is that within a sphere whose radius is about 0.4 of its atom's shortest bond.", "The values with spin–orbit coupling rest on a further run, with no atom moved and the spins started along c. All the others leave it out.", "Plain r²SCAN's moments in the antiferromagnetic metals that we tested were about right where the measured ones are large, but 1 to 2 μB too high where those are about 2 μB or less. Plain r²SCAN also gives moments, small or large, to many metals that have no magnetic order."], "caution": "Some of these results are doubtful; see the notes after them.", "structure": {"cell": {"a": 4.162, "b": 6.963, "c": 12.205}, "sites": [["Ti", "2a", 0, 0, 0], ["Ti", "4i", 0, 0, 0.3567], ["Ti", "4j", 0.5, 0, 0.1832], ["V", "2d", 0.5, 0, 0.5], ["Ir", "4h", 0, 0.2806, 0.5], ["Ir", "8l", 0, 0.2328, 0.1669]], "relaxed_in": "r²SCAN", "starting_structure": "a calculated one from the Alexandria database"}, "values": {"magnetic_order": "antiferromagnetic", "kind_of_order_is_decided_in_this_method": true, "net_moment_μB_per_formula_unit": 0.0, "site_moments_μB": {"V": [1.5, -1.5]}, "with_spin_orbit": {"sizes_of_spin_moments_μB": {"V": 1.49}}, "without_it_on_the_same_k_points": {"sizes_of_spin_moments_μB": {"V": 1.49}}, "list_of_orders": [{"order": "spins opposed in all of the V–V pairs at 4.16 Å, all at 6.96 Å and half at 7.33 Å", "energy_meV_per_magnetic_atom": -27}, {"order": "the ground state's order (spins opposed in all of the V–V pairs at 4.16 Å, none at 6.96 Å and half at 7.33 Å)", "energy_meV_per_magnetic_atom": -26}, {"order": "parallel spins", "energy_meV_per_magnetic_atom": 0}, {"order": "spins opposed in none of the V–V pairs at 4.16 Å, all at 6.96 Å and half at 7.33 Å", "energy_meV_per_magnetic_atom": 0.3}]}, "ground_state": {"method": "r²SCAN", "program": "dft", "energy_above_hull_meV_per_atom": 0}, "notes_on_the_results": {"notes": ["By their coarse meshes of k-points, the list's energies can be several meV off.", "Spins are opposed in all of the V–V pairs at 4.16 Å. The spins form alternating (101) layers, 3.9 Å apart.", "This is the lowest state found from six collinear starts. The list's distances and energies, per V, are from rougher runs with fewer k-points, on the structure relaxed from parallel spins. With the full k-points, and relaxed only where that promised a gain, this state lies 28 meV per V below parallel spins. Relaxing this order promised next to no gain, so its structure is the one to which the parallel start relaxed. The order that is lowest in the list has no final run to set against this one, so the pattern of the opposed spins is in doubt. The list leaves out further states, from +11.9 up."]}}